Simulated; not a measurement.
{"series": "Ions by the loss of L from SiF4L (L neutral), in the gas", "what_changes": "the ligand L", "about": "These values are gathered from the members' own records, and the series may have further members that aren't given here. A pair of members is compared in the methods that have both. The methods disagree on it if two put it in opposite orders, each by more than any stated margin, and it's otherwise too close to tell if one is within that margin. Signs are counted likewise. A percentage is null where the mean size is within the margin. Agreement between methods doesn't show that they're right.", "quantities": [{"quantity": "the threshold at 0 K of dissociative ionisation, in eV", "methods_and_checks": ["A threshold is the least energy that an electron has to bring for the parts at rest, with no barrier or resonance calculated, and a negative one means that the step gives out energy. Single points in PySCF, in a triple-zeta basis with diffuse functions (quadruple zeta for CCSD(T)), on ωB97X-D3(BJ) structures, with a shared spin–orbit shift and, unless the value is vertical, zero-point energy. A member may never have been made. Each ion has the lowest form that any start reached. Other isomers weren't searched for, and may lie lower. The check that follows covers only the members that are marked as within it. On 16 measured thresholds of dissociative ionisation (of halomethanes, three hydrides and three carbonyls), ωB97M-V is off by a mean of 0.25 eV (2.1%), which passes the limit of 3% that was set beforehand, as do its trends."], "members": [{"member": "e⁻ + SiF4(PMe3) → SiF4⁺ + PMe3 + 2 e⁻ (L = PMe3, trimethylphosphine)", "ωB97M-V": 15.31, "PBE0-D3(BJ)": 15.27, "r²SCAN-D4": 15.01, "B2GP-PLYP-D3(BJ)": 15.55}, {"member": "e⁻ + SiF4(NH3) → SiF4⁺ + NH3 + 2 e⁻ (L = NH3, ammine)", "note": "ωB97M-V is 0.38 eV from CCSD(T) for this value, so the main value is unsure.", "ωB97M-V": 15.44, "PBE0-D3(BJ)": 15.3, "r²SCAN-D4": 15.07, "B2GP-PLYP-D3(BJ)": 15.64, "CCSD(T)": 15.82}, {"member": "e⁻ + SiF4(NHMe2) → SiF4⁺ + HNMe2 + 2 e⁻ (L = NHMe2, dimethylamine)", "note": "ωB97M-V is 0.41 eV from CCSD(T) for this value, so the main value is unsure.", "ωB97M-V": 15.67, "PBE0-D3(BJ)": 15.48, "r²SCAN-D4": 15.29, "B2GP-PLYP-D3(BJ)": 15.87, "CCSD(T)": 16.08}, {"member": "e⁻ + SiF4(NMe3) → SiF4⁺ + NMe3 + 2 e⁻ (L = NMe3, trimethylamine)", "ωB97M-V": 15.65, "PBE0-D3(BJ)": 15.43, "r²SCAN-D4": 15.25, "B2GP-PLYP-D3(BJ)": 15.86}, {"member": "e⁻ + SiF4(py) → SiF4⁺ + pyridine + 2 e⁻ (L = py, pyridine)", "ωB97M-V": 15.52, "PBE0-D3(BJ)": 15.35, "r²SCAN-D4": 15.15, "B2GP-PLYP-D3(BJ)": 15.73}, {"member": "e⁻ + SiF4(thf) → SiF4⁺ + THF + 2 e⁻ (L = thf, tetrahydrofuran)", "ωB97M-V": 15.4, "PBE0-D3(BJ)": 15.16, "r²SCAN-D4": 14.99, "B2GP-PLYP-D3(BJ)": 15.6}], "agreement": {"margin": 0.05, "all methods": {"on_each_member's_sign": {"agree": 6, "disagree": 0}, "on_each_pair's_order": {"agree": 10, "disagree": 1, "too_close_to_tell": 4}}, "PBE0-D3(BJ) against ωB97M-V": {"on_each_member's_sign": {"agree": 6, "disagree": 0}, "on_each_pair's_order": {"agree": 10, "disagree": 1, "too_close_to_tell": 4}, "mean_difference": -0.167, "mean_absolute_difference_as_percent_of_the_mean_size": 1.1, "mean_absolute_difference_in_changes_between_members_as_percent_of_their_mean_size": 47.9}, "r²SCAN-D4 against ωB97M-V": {"on_each_member's_sign": {"agree": 6, "disagree": 0}, "on_each_pair's_order": {"agree": 12, "disagree": 0, "too_close_to_tell": 3}, "mean_difference": -0.372, "mean_absolute_difference_as_percent_of_the_mean_size": 2.4, "mean_absolute_difference_in_changes_between_members_as_percent_of_their_mean_size": 24.7}, "B2GP-PLYP-D3(BJ) against ωB97M-V": {"on_each_member's_sign": {"agree": 6, "disagree": 0}, "on_each_pair's_order": {"agree": 12, "disagree": 0, "too_close_to_tell": 3}, "mean_difference": 0.21, "mean_absolute_difference_as_percent_of_the_mean_size": 1.4, "mean_absolute_difference_in_changes_between_members_as_percent_of_their_mean_size": 9.1}, "CCSD(T) against ωB97M-V": {"on_each_member's_sign": {"agree": 2, "disagree": 0}, "on_each_pair's_order": {"agree": 1, "disagree": 0}, "mean_difference": 0.395, "mean_absolute_difference_as_percent_of_the_mean_size": 2.5, "mean_absolute_difference_in_changes_between_members_as_percent_of_their_mean_size": 13.0}}}, {"quantity": "the threshold at 0 K of dissociative attachment, with the electron on what remains, in eV", "methods_and_checks": ["A threshold is the least energy that an electron has to bring for the parts at rest, with no barrier or resonance calculated, and a negative one means that the step gives out energy. Single points in PySCF, in a triple-zeta basis with diffuse functions (quadruple zeta for CCSD(T)), on ωB97X-D3(BJ) structures, with a shared spin–orbit shift and, unless the value is vertical, zero-point energy. A member may never have been made. Each ion has the lowest form that any start reached. Other isomers weren't searched for, and may lie lower. Thresholds of attachment aren't checked against measurements."], "members": [{"member": "e⁻ + SiF4(PMe3) → SiF4⁻ + PMe3 (L = PMe3, trimethylphosphine)", "ωB97M-V": 0.55, "PBE0-D3(BJ)": 0.54, "r²SCAN-D4": 0.5, "B2GP-PLYP-D3(BJ)": 0.6}, {"member": "e⁻ + SiF4(NH3) → SiF4⁻ + NH3 (L = NH3, ammine)", "ωB97M-V": 0.68, "PBE0-D3(BJ)": 0.57, "r²SCAN-D4": 0.56, "B2GP-PLYP-D3(BJ)": 0.69, "CCSD(T)": 0.77}, {"member": "e⁻ + SiF4(NHMe2) → SiF4⁻ + HNMe2 (L = NHMe2, dimethylamine)", "ωB97M-V": 0.91, "PBE0-D3(BJ)": 0.76, "r²SCAN-D4": 0.78, "B2GP-PLYP-D3(BJ)": 0.92, "CCSD(T)": 1.02}, {"member": "e⁻ + SiF4(NMe3) → SiF4⁻ + NMe3 (L = NMe3, trimethylamine)", "ωB97M-V": 0.89, "PBE0-D3(BJ)": 0.7, "r²SCAN-D4": 0.74, "B2GP-PLYP-D3(BJ)": 0.91}, {"member": "e⁻ + SiF4(py) → SiF4⁻ + pyridine (L = py, pyridine)", "ωB97M-V": 0.76, "PBE0-D3(BJ)": 0.63, "r²SCAN-D4": 0.65, "B2GP-PLYP-D3(BJ)": 0.78}, {"member": "e⁻ + SiF4(thf) → SiF4⁻ + THF (L = thf, tetrahydrofuran)", "ωB97M-V": 0.64, "PBE0-D3(BJ)": 0.44, "r²SCAN-D4": 0.48, "B2GP-PLYP-D3(BJ)": 0.65}], "agreement": {"margin": 0.05, "all methods": {"on_each_member's_sign": {"agree": 6, "disagree": 0}, "on_each_pair's_order": {"agree": 11, "disagree": 1, "too_close_to_tell": 3}}, "PBE0-D3(BJ) against ωB97M-V": {"on_each_member's_sign": {"agree": 6, "disagree": 0}, "on_each_pair's_order": {"agree": 11, "disagree": 1, "too_close_to_tell": 3}, "mean_difference": -0.132, "mean_absolute_difference_as_percent_of_the_mean_size": 17.8, "mean_absolute_difference_in_changes_between_members_as_percent_of_their_mean_size": 46.0}, "r²SCAN-D4 against ωB97M-V": {"on_each_member's_sign": {"agree": 6, "disagree": 0}, "on_each_pair's_order": {"agree": 12, "disagree": 0, "too_close_to_tell": 3}, "mean_difference": -0.12, "mean_absolute_difference_as_percent_of_the_mean_size": 16.3, "mean_absolute_difference_in_changes_between_members_as_percent_of_their_mean_size": 25.9}, "B2GP-PLYP-D3(BJ) against ωB97M-V": {"on_each_member's_sign": {"agree": 6, "disagree": 0}, "on_each_pair's_order": {"agree": 12, "disagree": 0, "too_close_to_tell": 3}, "mean_difference": 0.02, "mean_absolute_difference_as_percent_of_the_mean_size": 2.7, "mean_absolute_difference_in_changes_between_members_as_percent_of_their_mean_size": 9.1}, "CCSD(T) against ωB97M-V": {"on_each_member's_sign": {"agree": 2, "disagree": 0}, "on_each_pair's_order": {"agree": 1, "disagree": 0}, "mean_difference": 0.1, "mean_absolute_difference_as_percent_of_the_mean_size": 12.6, "mean_absolute_difference_in_changes_between_members_as_percent_of_their_mean_size": 8.7}}}]}